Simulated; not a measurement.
{"formula": "SrMgZn2F8", "space_group": "Cmmm", "property": "refractive index and optical absorption", "method": {"name": "r²SCAN by independent particles, moved to HSE06's gap, without excitons, local fields, phonons or spin–orbit coupling", "program": "dft", "known_error": "In our tests on 54 crystals with direct gaps over 1.2 eV, it missed the refractive index measured below the gap by 3% on average, while Abbe numbers were about a quarter too high, and absorption near the edge was often only half the measured."}, "notes": ["The onsets rest on HSE06's gap, which is too narrow in such halides, and leave out excitons, which lower a real edge and so take back part of that error. In our tests on five, that gap lay from 1.5 eV under the measured edge of absorption to 0.3 above it.", "The remaining notes are on the crystal's structure and ground state.", "The gap of a halide in r²SCAN is typically 25 to 35% too narrow, by our tests."], "values": {"refractive_index_at_long_wavelengths": 1.45, "electronic_permittivity": 2.1, "refractive_index_at_589_nm": 1.46, "refractive_index_at_589_nm_by_polarisation": {"along a": 1.45, "along b": 1.45, "along c": 1.48}, "birefringence_at_long_wavelengths": 0.029, "birefringence_at_589_nm": 0.03, "abbe_number": 97, "onset_of_direct_absorption_at_1_per_μm_eV": 7.85, "onset_above_band_gap_eV": 0.57, "onset_of_direct_absorption_at_10_per_μm_eV": 8.55, "direct_absorption_at_589_nm_per_μm": 0, "efficiency_of_an_ideal_solar_cell_0.5_μm_thick_by_direct_absorption_percent": 0.0}, "structure": {"cell": {"a": 6.693, "b": 7.032, "c": 6.646}, "sites": [["Sr", "2a", 0, 0, 0], ["Mg", "2d", 0, 0, 0.5], ["Zn", "4l", 0, 0.5, 0.2671], ["F", "4i", 0, 0.3315, 0], ["F", "4j", 0, 0.2967, 0.5], ["F", "8o", 0.2068, 0, 0.2885]], "relaxed_in": "r²SCAN", "starting_structure": "a calculated one from the Alexandria database"}, "ground_state": {"method": "r²SCAN", "program": "dft", "energy_above_hull_meV_per_atom": 78, "magnetic_order": "none"}, "notes_on_the_results": {"notes": ["Every transition is moved up by 1.68 eV, which makes the least direct gap 7.36 eV, as in HSE06. The band gap in HSE06 is 7.28 eV, and without phonons nothing is absorbed between the two.", "The transition across r²SCAN's least direct gap, at Γ, is forbidden or nearly so: its Kane energy 2|p|²/m is under 0.01 eV. The first transition at that point whose mean Kane energy is 1 eV or more lies 0.72 eV higher.", "Direct absorption that is under 1 per μm, but can still matter in a thick piece, begins at the least direct gap of 7.36 eV.", "Some polarisation reaches 1 per μm at 7.83 eV, and at 7.95 eV all of them do, a spread of 0.12 eV. By axis, it is first reached at 7.83 eV along a, 7.86 eV along b and 7.95 eV along c.", "Up to 14 eV, the mean ε₂, smoothed by 0.1 eV, has a peak of 1.0 at 10.6 eV."]}, "run_times": {"this_property": ["HSE06 single point with band energies (12 atoms, 32 k-points, bands at 1 k-point): 12 s on 16 vCPUs (AMD EPYC).", "r²SCAN single point with independent-particle optics, 2 runs (12 atoms, 108 k-points): 14 s (1 k-point for the optics, 30 empty bands) and 2.0 min (43 empty bands, k·p interpolation between the k-points) on 4 vCPUs (AMD EPYC).", "Together these used 12 vCPU-minutes."]}}